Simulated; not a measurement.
{"formula": "Ta5Al3C", "space_group": "P6_3/mcm", "property": "surface energy and work function", "of": {"face": "(1 0 -1 0)", "termination": "Al, with Ta at 0.51 Å beneath it as cut"}, "method": {"name": "r²SCAN on a slab", "program": "dft", "known_error": "In our r²SCAN tests, work functions were 0.2 eV too low on average and up to 0.7 (37 faces of 16 crystals), and five elements' mean surface energies within 21% of measurement; compounds' are untested."}, "notes": ["The surface stress is rough: in our test on one face of a metal, it went from 0.8 to 1.9 N/m with the mesh and the thickness.", "The cut breaks 29.1 Ta–Al (2.70 to 2.79 Å), 19.4 Ta–Ta (3.33 Å) and 9.7 Al–Al (3.01 Å) bonds per nm², for the two new faces together.", "The slab is bare and stoichiometric. A learned potential (PET-OMat) chose its cut and starting positions, from which r²SCAN relaxed it. A reconstruction may have been missed, and no other thickness was tried.", "The values leave out spin–orbit coupling."], "structure": {"cell": {"a": 7.762, "c": 5.315}, "sites": [["Ta", "4d", "1/3", "2/3", 0], ["Ta", "6g", 0.2323, 0, 0.25], ["Al", "6g", 0.5914, 0, 0.25], ["C", "2b", 0, 0, 0]], "relaxed_in": "r²SCAN", "starting_structure": "a calculated one from the Materials Project", "slab": {"atoms": 36, "thickness_A": 13.4, "surface_cell": {"a": 5.31, "b": 7.76, "gamma": 90.0}}}, "values": {"surface_energy_J_per_m2": 2.35, "work_function_eV": 4.56, "tensile_surface_stress_averaged_over_directions_N_per_m": 5.2, "outer_atoms_move_out_from_slab_middle_A": {"Al": 0.08}}, "ground_state": {"method": "r²SCAN", "program": "dft", "energy_above_hull_meV_per_atom": 42, "magnetic_order": "none"}, "run_times": {"this_property": ["The learned potential PET-OMat, first guess at the structure, which DFT may not use (18 atoms): 11 s on 4 vCPUs (AMD EPYC).", "The learned potential PET-OMat, screening and relaxations of candidate slabs, 3 runs (at most 112 atoms): from 62 s (1 face) to 3.8 min (12 faces) on 16 vCPUs, summing to 6.7 min.", "r²SCAN relaxation in a fixed cell, 2 runs (cell with vacuum): 15 s (36 atoms, 35 k-points, 4 steps) and 3.5 min (54 atoms, 20 k-points, 13 steps) on 16 vCPUs (AMD EPYC).", "r²SCAN single point, 2 runs (cell with vacuum): 3 s (36 atoms, 77 k-points) and 6 s (54 atoms, 42 k-points) on one H100 GPU.", "r²SCAN single point (18 atoms, 770 k-points): 2.5 min on 4 vCPUs (Intel Xeon Platinum 8375C).", "r²SCAN single point (18 atoms, 672 k-points): 41 s on 16 vCPUs (Intel Xeon).", "r²SCAN relaxation in a fixed cell, 4 runs (cell with vacuum): from 22 s (36 atoms, 25 k-points, 6 steps) to 9.1 min (108 atoms, 15 k-points, 12 steps) on 16 vCPUs (Intel Xeon), summing to 22 min.", "r²SCAN single point, 7 runs: from 10 s (18 atoms, 637 k-points) to 6.3 min (108 atoms, 28 k-points, cell with vacuum) on 16 vCPUs (Intel Xeon), summing to 15 min.", "Together these used 13 vCPU-hours and 9 s of an H100.", "These runs were for 6 cuts of its faces together."]}}